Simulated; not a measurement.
{"formula": "Sc2Zn15Al2", "space_group": "R-3m", "property": "plasma frequency and Fermi velocity", "method": {"name": "r²SCAN", "program": "The DFT code and BoltzTraP2 26.3.1", "known_error": "In our tests on 28 metals, its plasma frequencies missed the measured ones by 13% in the median and were mostly too high, most of all in the magnets Fe and FeSn, at 1.7 and 2.6 times the measured."}, "notes": ["BoltzTraP2 interpolated the bands from 4879 irreducible k-points. The sums over the Fermi surface are at 300 K, without spin–orbit coupling. The plasma frequency is Drude's, unscreened. All electrons are taken to have one mean free path λ, which isn't calculated. Correlations that make electrons heavier are left out."], "values": {"plasma_frequency_eV": 4.08, "rms_fermi_velocity_1e5_m_per_s": 6.85, "resistivity_times_mean_free_path_1e-16_ohm_m2": 21.4, "lowest_plasma_frequency_eV": 3.84, "highest_plasma_frequency_eV": 4.52, "resistivity_times_mean_free_path_along_best_axis_1e-16_ohm_m2": 18.4, "resistivity_times_mean_free_path_along_worst_axis_1e-16_ohm_m2": 23.4}, "structure": {"cell": {"a": 8.789, "c": 12.844}, "sites": [["Sc", "6c", 0, 0, 0.335], ["Zn", "9d", 0.5, 0, 0.5], ["Zn", "18f", 0.306, 0, 0], ["Zn", "18h", 0.1609, 0.8391, 0.4866], ["Al", "6c", 0, 0, 0.1012]], "relaxed_in": "r²SCAN", "starting_structure": "a calculated one from the Alexandria database"}, "ground_state": {"method": "r²SCAN", "program": "dft", "energy_above_hull_meV_per_atom": 8, "magnetic_order": "none"}, "notes_on_the_results": {"notes": ["The plasma frequency is 3.84 eV in the ab plane and 4.52 along c, with a root mean square of 4.08. On their own k-mesh, these sums have 0.20 states per eV and atom at the Fermi level.", "The resistivity times λ is 23.4 × 10⁻¹⁶ Ω m² in the ab plane and 18.4 along c, with a harmonic mean of 21.4."]}, "run_times": {"this_property": ["r²SCAN single point with band energies, 13 runs (19 atoms, 175 k-points): from 8 s (bands at 44 k-points) to 2.1 min (bands at 1,794 k-points) on 16 vCPUs (AMD EPYC), summing to 12 min.", "BoltzTraP2, band interpolation and Boltzmann transport, 5 runs (19 atoms, 4 bands): from 4 s (44 irreducible k-points) to 21 s (1,794 irreducible k-points) on 4 vCPUs (Intel Xeon), summing to 41 s.", "BoltzTraP2, band interpolation and Boltzmann transport (19 atoms, 4 bands, 4,879 irreducible k-points): 88 s on 32 vCPUs (Intel Xeon).", "Together these used 4.0 vCPU-hours."]}}